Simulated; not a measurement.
{"material": "amorphous SiO₂/largely crystalline HfO₂ with an oxide layer of 75% Sr and 25% Tc", "family": "dipole layers between amorphous silica and largely crystalline hafnia", "design": {"dopant": "Tc", "codopant": "Sr", "share": 75}, "added_cations_1e14_per_cm2": {"Sr": 5.44, "Tc": 1.81}, "method": "Learned potentials made this structure. NEP89 quenched the two films, and PET-MAD relaxed them, and then, with every mass set to 25 u, melted the middle of the stack at 5000 K, held it at 3200 K for 4.5 ps, cooled it to 1400 K in 9 ps and then to 100 K, and relaxed it. r²SCAN at 500 eV (PAW, Γ point, dipole correction) then relaxed it for up to 12 steps, towards 0.12 eV/Å. Atoms tagged 0 stayed where the potentials put them, and those tagged 2 moved as one body. The undoped stacks' and crystalline oxides' values were calculated beforehand in the DFT code, with the same PAW files. A threshold shift is the vacuum step of a blank, which is the same stack with a layer of HfO₂, less this stack's. In trials with Tc alone, no chain of bonds joined the silica to the hafnia in 8 of 11 cells. The shift of such a cell is that of two separate faces with the oxide between them, and not of a bonded gate stack.", "check_against_measurements": "This method missed its check: for six elements, differences between mean shifts were 0.32 V off, where 0.25 was allowed and predicting no change gives 0.44. That supports a large change's direction, and not its size. The other quantities are unchecked. Measured with Sr alone, in other stacks: the most negative of five caps of unknown dose (Kirsch et al., Applied Physics Letters, 2008), whose shifts were 0.25 to 0.6 V in size (Sivasubramani et al., VLSI Symposium 2007). No measured shift was compared for Tc.", "limits": "There is no silicon channel, gate metal or fixed charge, and the layer was put at the interface by hand. The potentials have no explicit long-range electrostatics. PET-MAD's energies favour large dipoles more than r²SCAN's do, so it probably exaggerates differences between layers. The slab's free faces can set its gap. The melt's height is fixed by an assumed volume for each oxide, which the added thickness mostly repeats.", "note": "This is one small glass. Its step scatters from glass to glass by 0.6 to 1.2 V, depending on the layer, so only the mean of many is a prediction. A state's shares are as the DFT code divides it among the atoms, and another division would give other shares.", "zero_of_the_shifts": "The blank only adds HfO₂ to HfO₂, which should shift nothing, yet its vacuum step lies 0.26 ± 0.05 V from that of the stack with no layer, for an unknown cause. So the zero of these shifts is unsure by about that much, and those from the blank were mostly more negative than the measured ones.", "threshold_shift_of_all_cells_V": {"mean": -0.883, "standard_error": 0.09, "cells": 110, "mean_from_the_stack_with_no_layer": -0.602}, "r2SCAN": {"vacuum_step_hafnia_less_silica_eV": -0.781, "slab_gap_eV": 1.068, "highest_filled_state_shares": {"O": 0.94, "Si": 0.0, "Hf": 0.04, "Tc": 0.01, "Sr": 0.0}, "lowest_empty_state_shares": {"O": 0.47, "Si": 0.01, "Hf": 0.01, "Tc": 0.5, "Sr": 0.02}, "threshold_shift_V": 0.047, "largest_force_left_eV_per_angstrom": 0.098, "dopants": {"Sr": {"effective_coordination_number": 5.16, "oxygen_bond_angstrom": 2.517, "share_of_its_oxygens_on_Si": 0.58, "share_of_its_oxygens_on_Hf": 0.38}, "Tc": {"effective_coordination_number": 4.3, "oxygen_bond_angstrom": 1.775, "share_of_its_oxygens_on_Si": 0.33, "share_of_its_oxygens_on_Hf": 0.33}}, "Si_O_Si_bridges": 41, "oxygens_on_one_Si": 14, "O_O_bonds": 0}, "structure_from_the_learned_potentials": {"cell_angstrom": [10.5, 10.5, 30.0], "elements": "O O Si O O O O O O O Si O O O Si Si O O Si Si O O Si Si O O Si O Si Si O Si Si Si Si Si O Si Si O Si O Si O O O O O Si O O O O O O Si O O O O O O O Si O O Si O O O O O O Hf Hf Hf O O O Hf O O O O O Hf O O O Hf Hf Hf O O O Hf O O O O O Hf O O O O O O O Hf O O O O Hf O Hf O O Hf Hf O O O Hf O O O O O Hf O Hf Hf Hf Hf O Hf O O O Hf O Hf Tc Tc O O Sr O O Sr O O Sr O O Sr O Sr O O O O Sr", "tags": "101000101101001011110110100000111000111111111010111100001000001000010111221122212111221111121222212112122121221211111212211122222221111211122221111111111111111111111", "positions_angstrom": [[8.056, 8.676, 10.036], [10.096, 2.97, 6.137], [1.272, 9.74, 11.48], [10.276, 7.886, 8.26], [8.275, 9.634, 7.617], [0.673, 5.413, 7.379], [8.98, 5.607, 9.931], [6.567, 9.819, 5.472], [1.257, 6.348, 9.85], [1.413, 0.516, 12.49], [7.968, 6.648, 6.486], [3.893, 0.344, 17.397], [10.433, 0.871, 7.682], [6.603, 4.826, 8.478], [5.384, 7.171, 15.462], [10.237, 1.318, 6.127], [4.444, 6.104, 16.32], [0.01, 8.906, 12.049], [9.183, 8.843, 13.116], [2.455, 5.532, 10.597], [8.426, 7.992, 5.63], [4.474, 3.952, 13.327], [1.016, 3.485, 17.473], [3.906, 7.888, 8.036], [3.663, 6.598, 10.93], [9.047, 0.356, 5.503], [1.273, 0.52, 8.513], [5.052, 3.951, 6.657], [8.095, 9.594, 6.004], [8.754, 8.41, 8.569], [7.683, 3.737, 10.534], [4.04, 8.147, 10.914], [3.107, 2.787, 9.698], [2.573, 0.771, 5.973], [4.541, 2.48, 7.108], [5.128, 10.182, 6.137], [2.824, 9.031, 11.654], [1.367, 1.34, 13.937], [7.102, 7.89, 11.15], [8.052, 7.798, 12.442], [7.361, 5.226, 9.854], [4.811, 8.188, 14.4], [3.141, 3.539, 12.602], [2.881, 4.388, 9.524], [2.222, 4.781, 12.006], [2.347, 10.496, 7.408], [0.078, 3.951, 16.237], [4.578, 6.407, 7.887], [9.348, 3.98, 10.122], [10.209, 3.234, 11.181], [6.603, 6.431, 10.623], [10.404, 1.569, 14.54], [7.896, 7.128, 8.055], [5.435, 1.147, 6.819], [3.135, 2.264, 6.311], [9.962, 4.317, 7.1], [5.553, 8.559, 11.492], [4.354, 2.448, 8.714], [2.32, 7.533, 7.798], [6.473, 6.124, 6.129], [8.878, 5.3, 6.376], [1.109, 0.936, 5.292], [4.077, 8.682, 9.411], [0.96, 6.769, 8.273], [9.624, 3.639, 8.546], [4.681, 8.892, 7.023], [5.628, 5.337, 7.28], [1.861, 1.905, 9.151], [3.78, 10.468, 5.213], [8.387, 10.227, 13.275], [2.177, 2.706, 13.642], [1.075, 10.079, 9.874], [5.798, 5.681, 22.776], [7.052, 2.179, 24.357], [3.294, 0.432, 19.633], [6.247, 2.211, 20.696], [8.521, 5.684, 22.963], [5.798, 2.18, 22.775], [5.76, 0.431, 24.732], [9.116, 2.431, 16.152], [5.759, 7.436, 24.732], [1.861, 7.342, 20.436], [1.962, 4.114, 20.738], [9.927, 5.726, 19.117], [0.506, 3.932, 24.724], [9.637, 7.432, 23.25], [1.954, 9.667, 18.898], [9.889, 7.429, 21.12], [4.442, 5.845, 19.02], [6.002, 9.052, 20.673], [8.536, 4.12, 19.201], [7.055, 9.178, 24.357], [7.77, 2.171, 19.287], [3.273, 2.182, 22.972], [5.801, 9.177, 22.774], [9.635, 3.932, 23.249], [0.506, 0.431, 24.725], [7.12, 0.339, 20.875], [8.522, 9.181, 22.964], [8.133, 3.849, 17.221], [7.302, 9.182, 18.969], [4.385, 7.434, 23.262], [2.349, 0.445, 14.941], [8.202, 7.43, 24.78], [2.947, 3.932, 24.784], [4.757, 7.403, 21.223], [5.759, 3.934, 24.732], [4.649, 4.078, 21.083], [8.2, 3.932, 24.776], [1.797, 9.181, 24.357], [9.877, 3.856, 21.071], [0.505, 7.432, 24.725], [9.913, 9.21, 19.249], [1.899, 0.426, 21.097], [6.006, 5.81, 20.67], [4.78, 2.139, 19.355], [0.737, 2.273, 20.656], [0.548, 5.676, 22.768], [4.681, 1.522, 15.009], [1.799, 5.68, 24.356], [7.054, 5.682, 24.357], [4.535, 8.615, 19.108], [4.611, 0.183, 21.121], [7.153, 4.048, 20.792], [9.636, 0.433, 23.251], [3.27, 9.184, 22.972], [2.946, 0.432, 24.787], [3.271, 5.683, 22.97], [0.545, 2.18, 22.77], [8.202, 0.43, 24.779], [4.386, 0.433, 23.263], [9.848, 0.726, 20.884], [8.649, 7.454, 19.262], [0.906, 9.097, 20.604], [8.521, 0.293, 19.329], [4.387, 3.934, 23.26], [7.316, 5.828, 19.011], [3.473, 3.799, 19.408], [7.247, 7.466, 20.897], [0.547, 9.177, 22.77], [8.518, 2.181, 22.963], [1.799, 2.181, 24.356], [2.945, 7.432, 24.785], [0.72, 5.77, 20.676], [4.191, 7.295, 17.904], [3.486, 1.576, 16.295], [2.295, 2.125, 19.285], [9.024, 7.732, 17.294], [5.812, 4.018, 15.252], [8.92, 0.616, 17.185], [1.751, 2.136, 16.73], [4.277, 10.166, 13.402], [6.768, 6.436, 15.178], [10.446, 2.899, 18.622], [9.064, 5.95, 15.789], [9.606, 8.257, 14.568], [2.094, 4.527, 18.024], [0.466, 9.351, 16.958], [3.411, 2.52, 11.279], [8.733, 1.997, 12.625], [2.611, 7.636, 17.495], [7.892, 2.804, 14.728], [5.506, 8.171, 16.871], [4.109, 3.042, 17.004], [7.689, 9.245, 15.997]]}, "structure_after_r2SCAN": {"cell_angstrom": [10.5, 10.5, 30.0], "elements": "O O Si O O O O O O O Si O O O Si Si O O Si Si O O Si Si O O Si O Si Si O Si Si Si Si Si O Si Si O Si O Si O O O O O Si O O O O O O Si O O O O O O O Si O O Si O O O O O O Hf Hf Hf O O O Hf O O O O O Hf O O O Hf Hf Hf O O O Hf O O O O O Hf O O O O O O O Hf O O O O Hf O Hf O O Hf Hf O O O Hf O O O O O Hf O Hf Hf Hf Hf O Hf O O O Hf O Hf Tc Tc O O Sr O O Sr O O Sr O O Sr O Sr O O O O Sr", "tags": "101000101101001011110110100000111000111111111010111100001000001000010111221122212111221111121222212112122121221211111212211122222221111211122221111111111111111111111", "positions_angstrom": [[8.055, 8.68, 10.02], [10.096, 2.97, 6.137], [1.321, 9.731, 11.39], [10.276, 7.886, 8.26], [8.275, 9.634, 7.617], [0.673, 5.413, 7.379], [8.987, 5.639, 9.904], [6.567, 9.819, 5.472], [1.246, 6.359, 9.85], [1.469, 0.574, 12.306], [7.968, 6.648, 6.486], [3.968, 0.717, 17.071], [10.433, 0.871, 7.682], [6.603, 4.826, 8.478], [5.501, 7.401, 15.059], [10.237, 1.318, 6.127], [4.441, 6.409, 15.871], [0.034, 8.928, 11.905], [9.212, 8.912, 12.945], [2.453, 5.541, 10.562], [8.426, 7.992, 5.63], [4.526, 4.086, 13.214], [1.055, 3.759, 17.047], [3.906, 7.888, 8.036], [3.684, 6.579, 10.886], [9.047, 0.356, 5.503], [1.273, 0.52, 8.513], [5.052, 3.951, 6.657], [8.095, 9.594, 6.004], [8.754, 8.41, 8.569], [7.736, 3.746, 10.523], [4.071, 8.124, 10.895], [3.102, 2.796, 9.678], [2.573, 0.771, 5.973], [4.541, 2.48, 7.108], [5.128, 10.182, 6.137], [2.84, 9.009, 11.614], [1.394, 1.383, 13.751], [7.123, 7.874, 11.131], [8.129, 7.765, 12.384], [7.375, 5.224, 9.844], [4.968, 8.461, 14.022], [3.2, 3.616, 12.54], [2.858, 4.39, 9.492], [2.211, 4.804, 11.974], [2.347, 10.496, 7.408], [0.129, 4.179, 15.789], [4.578, 6.407, 7.887], [9.392, 4.034, 10.107], [10.289, 3.332, 11.162], [6.62, 6.404, 10.642], [10.418, 1.636, 14.292], [7.896, 7.128, 8.055], [5.435, 1.147, 6.819], [3.135, 2.264, 6.311], [9.962, 4.317, 7.1], [5.594, 8.562, 11.399], [4.354, 2.448, 8.714], [2.32, 7.533, 7.798], [6.473, 6.124, 6.129], [8.878, 5.3, 6.376], [1.109, 0.936, 5.292], [4.071, 8.687, 9.402], [0.96, 6.769, 8.273], [9.624, 3.639, 8.546], [4.681, 8.892, 7.023], [5.628, 5.337, 7.28], [1.854, 1.895, 9.178], [3.78, 10.468, 5.213], [8.334, 10.253, 13.015], [2.294, 2.734, 13.601], [1.109, 10.025, 9.797], [5.852, 6.044, 22.342], [7.106, 2.542, 23.924], [3.31, 0.8, 19.225], [6.289, 2.544, 20.269], [8.575, 6.046, 22.529], [5.852, 2.543, 22.342], [5.814, 0.793, 24.299], [9.15, 2.657, 15.841], [5.813, 7.799, 24.298], [1.915, 7.663, 19.997], [1.994, 4.468, 20.319], [9.965, 6.055, 18.677], [0.56, 4.295, 24.29], [9.691, 7.794, 22.817], [2.037, 9.977, 18.49], [9.949, 7.772, 20.688], [4.486, 6.119, 18.568], [6.069, 9.402, 20.257], [8.568, 4.455, 18.799], [7.109, 9.541, 23.924], [7.797, 2.502, 18.858], [3.327, 2.545, 22.538], [5.855, 9.539, 22.34], [9.689, 4.294, 22.816], [0.56, 0.794, 24.291], [7.183, 0.686, 20.49], [8.576, 9.543, 22.53], [8.166, 4.163, 16.796], [7.334, 9.537, 18.564], [4.439, 7.797, 22.828], [2.374, 0.497, 14.754], [8.256, 7.792, 24.347], [3.001, 4.294, 24.35], [4.801, 7.768, 20.756], [5.813, 4.297, 24.299], [4.691, 4.442, 20.655], [8.254, 4.294, 24.342], [1.852, 9.543, 23.924], [9.912, 4.209, 20.63], [0.559, 7.794, 24.291], [9.967, 9.543, 18.848], [1.937, 0.772, 20.682], [6.053, 6.139, 20.252], [4.815, 2.519, 18.919], [0.773, 2.621, 20.247], [0.603, 6.038, 22.334], [4.753, 1.659, 14.672], [1.853, 6.042, 23.922], [7.108, 6.044, 23.924], [4.575, 8.817, 18.636], [4.68, 0.532, 20.656], [7.2, 4.379, 20.386], [9.69, 0.795, 22.818], [3.324, 9.547, 22.538], [3.0, 0.795, 24.353], [3.325, 6.046, 22.536], [0.599, 2.542, 22.336], [8.256, 0.793, 24.345], [4.441, 0.795, 22.829], [9.893, 1.085, 20.482], [8.691, 7.783, 18.87], [0.968, 9.415, 20.184], [8.578, 0.625, 18.954], [4.441, 4.297, 22.827], [7.347, 6.15, 18.601], [3.493, 4.145, 19.009], [7.292, 7.805, 20.491], [0.602, 9.54, 22.336], [8.573, 2.543, 22.53], [1.854, 2.544, 23.922], [2.999, 7.794, 24.351], [0.752, 6.114, 20.251], [4.22, 7.545, 17.463], [3.519, 1.868, 15.889], [2.316, 2.479, 18.882], [9.025, 8.047, 16.932], [6.003, 4.242, 15.047], [8.976, 0.892, 16.855], [1.784, 2.362, 16.387], [4.348, 10.43, 13.053], [6.844, 6.59, 14.807], [10.47, 3.209, 18.194], [9.189, 6.253, 15.453], [9.736, 8.498, 14.405], [2.135, 4.815, 17.567], [0.538, 9.593, 16.541], [3.46, 2.555, 11.253], [8.691, 2.007, 12.39], [2.644, 7.921, 17.048], [7.84, 2.761, 14.46], [5.627, 8.357, 16.477], [4.116, 3.344, 16.559], [7.706, 9.591, 15.69]]}, "run_times": ["melt and quench of 2 cells with the learned potential PET-MAD, 64 runs (165 atoms): 2,570 to 5,866 s each on 4 vCPUs (AMD EPYC, Intel Xeon).", "r²SCAN relaxation, 127 runs (165 atoms): 171 to 1,228 s each on 16 vCPUs (AMD EPYC, Intel Xeon).", "HSE06 single point, 4 runs (165 atoms): 699 to 2,235 s each on 16 vCPUs (AMD EPYC, Intel Xeon)."]}